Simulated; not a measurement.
{"formula": "(NH4)2SnP4O13", "space_group": "P-1", "property": "electric field gradients and quadrupole couplings", "method": {"name": "r²SCAN+rVV10", "program": "dft", "known_error": "In our tests on 74 crystals, 83 quadrupole couplings of various elements lay typically 10% from the measured ones, and within 25% four times in five, though small ones can be far off."}, "notes": ["The gradients are for atoms at rest. Vzz is the tensor's principal value of largest size. A coupling is the size of eQVzz/h, for the isotope's tabulated quadrupole moment Q (Stone, IAEA, INDC(NDS)-0833, 2021). A site's number counts its element's sites in the structure's order.", "Spin–orbit coupling is left out, which can move the gradients at and beside Sn. In our tests it moved some heavy elements' by next to nothing, and Bi's in Bi₂Se₃ by over half.", "Our tests had no ²H, and no ¹⁴N in a molecule. Where water or a CH₃, NH₃ or NH₄ group turns, a measured coupling is an average, and can be far smaller.", "The remaining notes are on the crystal's structure and ground state.", "The gap in r²SCAN+rVV10 is typically 20 to 30% too narrow, by our tests."], "caution": "Some of these results are doubtful; see the notes after them.", "values": {"sites": {"N1": {"Vzz_1e21_V_per_m2": 0.59, "asymmetry": 0.98, "isotope": "14N", "quadrupole_coupling_size_MHz": 0.29, "highest_NQR_line_MHz": 0.288}, "N2": {"Vzz_1e21_V_per_m2": 0.6, "asymmetry": 0.77, "Vzz_axis": "towards a neighbouring H", "isotope": "14N", "quadrupole_coupling_size_MHz": 0.298, "highest_NQR_line_MHz": 0.281}, "H1": {"Vzz_1e21_V_per_m2": 2.68, "asymmetry": 0.01, "isotope": "2H", "quadrupole_coupling_size_MHz": 0.185, "highest_NQR_line_MHz": 0.14}, "H2": {"Vzz_1e21_V_per_m2": 3.23, "asymmetry": 0.01, "isotope": "2H", "quadrupole_coupling_size_MHz": 0.223, "highest_NQR_line_MHz": 0.168}, "H3": {"Vzz_1e21_V_per_m2": 2.74, "asymmetry": 0.02, "isotope": "2H", "quadrupole_coupling_size_MHz": 0.189, "highest_NQR_line_MHz": 0.143}, "H4": {"Vzz_1e21_V_per_m2": 3.27, "asymmetry": 0.01, "isotope": "2H", "quadrupole_coupling_size_MHz": 0.226, "highest_NQR_line_MHz": 0.17}, "H5": {"Vzz_1e21_V_per_m2": 2.58, "asymmetry": 0.01, "isotope": "2H", "quadrupole_coupling_size_MHz": 0.179, "highest_NQR_line_MHz": 0.134}, "H6": {"Vzz_1e21_V_per_m2": 2.93, "asymmetry": 0.04, "isotope": "2H", "quadrupole_coupling_size_MHz": 0.203, "highest_NQR_line_MHz": 0.154}, "H7": {"Vzz_1e21_V_per_m2": 2.75, "asymmetry": 0.02, "isotope": "2H", "quadrupole_coupling_size_MHz": 0.19, "highest_NQR_line_MHz": 0.144}, "H8": {"Vzz_1e21_V_per_m2": 2.83, "asymmetry": 0.02, "isotope": "2H", "quadrupole_coupling_size_MHz": 0.196, "highest_NQR_line_MHz": 0.148}, "Sn": {"Vzz_1e21_V_per_m2": 4.84, "asymmetry": 0.21}, "P1": {"Vzz_1e21_V_per_m2": -7.14, "asymmetry": 0.43}, "P2": {"Vzz_1e21_V_per_m2": -7.26, "asymmetry": 0.42}, "P3": {"Vzz_1e21_V_per_m2": 6.34, "asymmetry": 0.73}, "P4": {"Vzz_1e21_V_per_m2": 6.33, "asymmetry": 0.89}, "O1": {"Vzz_1e21_V_per_m2": 10.4, "asymmetry": 0.53, "isotope": "17O", "quadrupole_coupling_size_MHz": 6.43, "highest_NQR_line_MHz": 1.84}, "O2": {"Vzz_1e21_V_per_m2": 13.5, "asymmetry": 0.38, "isotope": "17O", "quadrupole_coupling_size_MHz": 8.33, "highest_NQR_line_MHz": 2.43}, "O3": {"Vzz_1e21_V_per_m2": 10.5, "asymmetry": 0.49, "isotope": "17O", "quadrupole_coupling_size_MHz": 6.47, "highest_NQR_line_MHz": 1.86}, "O4": {"Vzz_1e21_V_per_m2": 10.9, "asymmetry": 0.52, "isotope": "17O", "quadrupole_coupling_size_MHz": 6.78, "highest_NQR_line_MHz": 1.94}, "O5": {"Vzz_1e21_V_per_m2": 10.6, "asymmetry": 0.44, "isotope": "17O", "quadrupole_coupling_size_MHz": 6.54, "highest_NQR_line_MHz": 1.9}, "O6": {"Vzz_1e21_V_per_m2": 7.26, "asymmetry": 0.19, "isotope": "17O", "quadrupole_coupling_size_MHz": 4.49, "highest_NQR_line_MHz": 1.34}, "O7": {"Vzz_1e21_V_per_m2": 7.85, "asymmetry": 0.07, "isotope": "17O", "quadrupole_coupling_size_MHz": 4.86, "highest_NQR_line_MHz": 1.46}, "O8": {"Vzz_1e21_V_per_m2": 10.8, "asymmetry": 0.52, "isotope": "17O", "quadrupole_coupling_size_MHz": 6.68, "highest_NQR_line_MHz": 1.91}, "O9": {"Vzz_1e21_V_per_m2": 10.6, "asymmetry": 0.47, "isotope": "17O", "quadrupole_coupling_size_MHz": 6.54, "highest_NQR_line_MHz": 1.89}, "O10": {"Vzz_1e21_V_per_m2": 7.66, "asymmetry": 0.19, "isotope": "17O", "quadrupole_coupling_size_MHz": 4.74, "highest_NQR_line_MHz": 1.41}, "O11": {"Vzz_1e21_V_per_m2": 7.52, "asymmetry": 0.2, "isotope": "17O", "quadrupole_coupling_size_MHz": 4.65, "highest_NQR_line_MHz": 1.38}, "O12": {"Vzz_1e21_V_per_m2": 14.1, "asymmetry": 0.28, "isotope": "17O", "quadrupole_coupling_size_MHz": 8.72, "highest_NQR_line_MHz": 2.58}, "O13": {"Vzz_1e21_V_per_m2": 13.1, "asymmetry": 0.49, "isotope": "17O", "quadrupole_coupling_size_MHz": 8.09, "highest_NQR_line_MHz": 2.33}}}, "structure": {"cell": {"a": 5.07, "b": 7.996, "c": 14.896, "alpha": 83.94, "beta": 84.12, "gamma": 80.18}, "sites": [["N", "2i", 0.1869, 0.2314, -0.0041], ["N", "2i", 0.2388, 0.1613, 0.4687], ["H", "2i", 0.0055, 0.7176, 0.9802], ["H", "2i", 0.2062, 0.2401, 0.4111], ["H", "2i", 0.0683, 0.1804, 0.5131], ["H", "2i", 0.1983, 0.2199, 0.928], ["H", "2i", 0.2438, 0.1123, 0.0293], ["H", "2i", 0.3272, 0.3033, 0.0081], ["H", "2i", 0.2679, 0.0365, 0.4528], ["H", "2i", 0.4046, 0.1831, 0.4974], ["Sn", "2i", 0.0422, 0.4407, 0.7417], ["P", "2i", 0.1805, 0.8279, 0.7118], ["P", "2i", 0.1839, 0.9146, 0.1893], ["P", "2i", 0.3905, 0.7219, 0.3583], ["P", "2i", 0.4721, 0.5955, 0.8473], ["O", "2i", 0.0278, 0.2019, 0.8041], ["O", "2i", 0.0266, 0.1002, 0.207], ["O", "2i", 0.0585, 0.6816, 0.6826], ["O", "2i", 0.2471, 0.5765, 0.3394], ["O", "2i", 0.2224, 0.4597, 0.1575], ["O", "2i", 0.2409, 0.9584, 0.6398], ["O", "2i", 0.2866, 0.8048, 0.4428], ["O", "2i", 0.3416, 0.4498, 0.8205], ["O", "2i", 0.308, 0.343, 0.6424], ["O", "2i", 0.3587, 0.6635, 0.9342], ["O", "2i", 0.3502, 0.9298, 0.103], ["O", "2i", 0.3582, 0.8646, 0.2731], ["O", "2i", 0.4362, 0.7453, 0.7636]], "relaxed_in": "r²SCAN+rVV10", "starting_structure": "a calculated one from the Materials Project"}, "ground_state": {"method": "r²SCAN+rVV10", "program": "dft", "energy_above_hull_meV_per_atom": 0, "magnetic_order": "none"}, "notes_on_the_results": {"notes": ["By Löwdin's projections, N1's p orbital along the axis of Vzz holds 1.40 electrons, and the two across it 1.42 each on average; N2's p orbital along the axis of Vzz holds 1.39 electrons, and the two across it 1.42 each on average. These counts move charge from anions to cations, so they compare only between sites with like neighbours, and to about 0.03 electron. In our tests an imbalance of under 0.2 electron followed the gradient poorly.", "Where the asymmetry is near 1, Vzz's sign and axis say little."]}, "run_times": {"this_property": ["r²SCAN+rVV10 single point with electric field gradients (56 atoms, 80 k-points): 55 s on 16 vCPUs (AMD EPYC).", "r²SCAN+rVV10 single point (56 atoms, 80 k-points): 74 s on 16 vCPUs (AMD EPYC).", "Together these used 34 vCPU-minutes."]}}